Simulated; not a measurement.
{"formula": "Tm10S19", "space_group": "P4_2/n", "property": "refractive index and optical absorption", "method": {"name": "r²SCAN by independent particles, moved to HSE06's gap, without excitons, local fields, phonons or spin–orbit coupling", "program": "our DFT code", "known_error": "We have no test with 4f electrons held in the core, and in our tests on 54 other crystals with direct gaps over 1.2 eV, it missed the refractive index measured below the gap by 3% on average."}, "notes": ["Local fields, which are strong in a molecule or a molecular ion, would lower the index most along its bonds, and can halve the birefringence. The 4f electrons of Tm are held in the core, so every transition from or to them is missing, and the real crystal can absorb light below these onsets.", "The onsets share the error of HSE06's gap. In our tests on six semiconductors with 4f electrons in the core, HSE06's gap was narrower than the measured one, mostly an edge of absorption, by 0.35 eV on average and by up to 0.6.", "The remaining notes are on the crystal's structure and ground state.", "Tm is calculated as trivalent, with its 4f electrons held in the core, so their moment and levels are left out. Its PAW file is pslibrary's, regenerated with an added f projector that was set by agreement with VASP.", "Tm's empty 4f level may really lie below the conduction band, and narrow the gap."], "caution": "Some of these results are doubtful; see the notes after them.", "structure": {"origin_choice": 2, "cell": {"a": 8.528, "c": 15.543}, "sites": [["Tm", "4e", 0.75, 0.25, 0.1157], ["Tm", "8g", 0.0412, 0.1516, 0.3786], ["Tm", "8g", 0.0539, 0.1453, 0.8957], ["S", "2a", 0.25, 0.25, 0.25], ["S", "4e", 0.75, 0.25, 0.4357], ["S", "8g", 0.0289, 0.6918, 0.2502], ["S", "8g", 0.0482, 0.1516, 0.0715], ["S", "8g", 0.0539, 0.1492, 0.5617], ["S", "8g", 0.0701, 0.6162, 0.7502]], "relaxed_in": "r²SCAN", "starting_structure": "a calculated one from the Materials Project"}, "values": {"refractive_index_at_long_wavelengths": 2.89, "electronic_permittivity": 8.35, "refractive_index_at_589_nm": 3.28, "refractive_index_at_589_nm_by_polarisation": {"across c": 3.48, "along c": 2.83}, "birefringence_at_long_wavelengths": 0.357, "birefringence_at_589_nm": 0.659, "abbe_number": null, "onset_of_direct_absorption_at_1_per_μm_eV": 2.33, "onset_above_band_gap_eV": 1.1, "onset_of_direct_absorption_at_10_per_μm_eV": 2.48, "direct_absorption_at_589_nm_per_μm": 0.17, "efficiency_of_an_ideal_solar_cell_0.5_μm_thick_by_direct_absorption_percent": 8.8}, "ground_state": {"method": "r²SCAN", "program": "our DFT code", "energy_above_hull_meV_per_atom": 27, "magnetic_order_without_4f_moments": "none"}, "notes_on_the_results": {"notes": ["Every transition is moved up by 0.43 eV, which makes the least direct gap 1.25 eV, as in HSE06. The band gap in HSE06 is 1.23 eV, and without phonons nothing is absorbed between the two.", "The transition across r²SCAN's least direct gap, at Γ, is forbidden or nearly so: its Kane energy 2|p|²/m is under 0.01 eV. The first transition at that point whose mean Kane energy is 1 eV or more lies 1.70 eV higher.", "Direct absorption that is under 1 per μm, but can still matter in a thick piece, begins at the least direct gap of 1.25 eV.", "Some polarisation reaches 1 per μm at 2.31 eV, and at 2.48 eV all of them do, a spread of 0.17 eV. By axis, it is first reached at 2.31 eV across c and 2.48 eV along c.", "Up to 8 eV, the mean ε₂, smoothed by 0.1 eV, has peaks of 7.3 at 4.0 eV and 12 at 5.9 eV.", "Light of 589 nm lies above the direct gap, so the index there is the real part of a complex one, which we haven't tested and which can change fast with the wavelength. The mean index rises by 0.3652 from 656 to 486 nm, for an Abbe number of 6.2, which doesn't count, since the crystal absorbs at or near those wavelengths.", "Sunlight (AM1.5G) offers 38.7 mA/cm² above the band gap of 1.23 eV, of which a film 500 nm thick on a mirror, with no reflection at its front, absorbs 10.6. With only the radiative loss of a perfect absorber with that gap, a film's efficiency would be 8.8%.", "The remaining notes are on the crystal's structure and ground state.", "At its size, the gap in r²SCAN is typically 20 to 40% too narrow, by our tests, and can be under half the real one."]}, "run_times": {"this_property": ["Our DFT code, HSE06 single point with band energies (58 atoms, 4 k-points, bands at 3 k-points): 4.9 min on 32 vCPUs (AMD EPYC).", "Our DFT code, r²SCAN single point with independent-particle optics (58 atoms, 36 k-points, 18-point k-mesh for the optics, 541 bands, k·p interpolation between the k-points): 1.8 min on 16 vCPUs (AMD EPYC).", "Our DFT code, r²SCAN single point with independent-particle optics (58 atoms, 36 k-points, 1 k-point for the optics, 179 empty bands): 48 s on 16 vCPUs (AMD EPYC).", "Together these used 3.3 vCPU-hours."]}}